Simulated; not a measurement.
{"formula": "Y2RhIrGa2", "space_group": "Pmc2_1", "property": "optical response and colour of a metal", "method": {"name": "r²SCAN", "program": "dft", "known_error": "In our tests on 21 metals, its reflectance near 633 nm missed the measured one by 4 percentage points in the median, but by 19 to 28 in copper, TiN and AuAl₂, and in an earlier test by 38 in VN."}, "notes": ["The spectrum is that of independent particles, without local fields or spin–orbit coupling. The free electrons' damping isn't calculated, but taken as 0.1 eV. The transitions between bands are smeared by 0.1 eV, and their lifetimes, which would smooth peaks and dips, are left out.", "A reflectance is a flat surface's at normal incidence, and the colour is that of its mirror reflection in daylight. They and ε are means over polarisations. The film is free-standing and has that mean ε, and the sunlight is AM1.5G. The sphere is far smaller than the wavelength, and a value for a range is a mean over photon energy.", "The lowest plasmon is taken as the first energy at which ε₁ rises through zero with an ε₂ under 2, or under 5 if that zero is sharp. The strongest peak of energy loss can lie far higher. Over 8 eV ε₁ often grazes zero, so the plasmon can be many eV wide, and another zero could have counted. Its energy hasn't been tested against measurement."], "values": {"unscreened_plasma_energy_of_free_electrons_eV": 2.87, "least_unscreened_plasma_energy_over_polarisations_eV": 2.48, "polarisation_of_plasmon_and_onset": "along a", "lowest_plasmon_eV": 14.67, "interband_onset_eV": null, "reflectance_percent": {"450 nm": 49, "550 nm": 51, "633 nm": 49, "650 nm": 49}, "permittivity_at_633_nm": {"ε1": 5.5, "ε2": 18}, "interband_ε2": {"0.5 eV": 44, "0.75 eV": 37, "1 eV": 28, "1.25 eV": 23, "1.5 eV": 20, "2 eV": 18, "3 eV": 13, "5 eV": 7.8}, "colour_CIELAB": {"L*": 76, "a*": -1, "b*": 2, "C*": 2}, "sunlight_absorbed_by_an_opaque_piece_percent": 47, "daylight_through_a_10_nm_film_percent": 24, "width_of_hyperbolic_range_eV": 0.0, "absorption_of_a_small_sphere_in_water_um2_per_um3": {"400 to 700 nm": 15, "700 to 1350 nm": 6.0}, "mean_interband_ε2_from_800_to_2500_nm": 29}, "structure": {"cell": {"a": 4.467, "b": 7.214, "c": 7.065}, "sites": [["Y", "2a", 0, 0.0561, 0], ["Y", "2b", 0.5, 0.4443, 0.0288], ["Rh", "2a", 0, 0.3154, 0.6745], ["Ir", "2b", 0.5, 0.1832, 0.3503], ["Ga", "2a", 0, 0.3539, 0.3152], ["Ga", "2b", 0.5, 0.1451, 0.71]], "relaxed_in": "r²SCAN", "starting_structure": "a guess, made by putting other elements into another crystal's structure, and relaxing or resizing it with learned potentials"}, "ground_state": {"method": "r²SCAN", "program": "dft", "energy_above_hull_meV_per_atom": 0, "magnetic_order": "none"}, "notes_on_the_results": {"notes": ["The free electrons' plasma energy is 2.87 eV (3.4 along a, 2.7 along b and 2.5 along c). The plasmon is given for light polarised along a, where the crystal conducts best. That polarisation's ε₁ first rises through zero at 1.13 eV, but with an ε₂ of 16 that is too damped to count as a plasmon. The lowest zero that is sharp, or has little loss, is the plasmon at 14.67 eV.", "For light polarised along a, the ε₂ of the transitions between bands is already over 1 at 0.3 eV, the lowest energy that is looked at, so no onset is given. A clear window, in which it stays under 1 just above the plasmon, is looked for only where the plasmon lies under 5 eV.", "The absorption of a small sphere of it in water has no strong, clear peak between 0.5 and 5 eV, but rises to 61 μm² per μm³ by 5 eV. The sphere's plasmon needs ε₁ near −3.5 and a small ε₂.", "From 2.42 eV to 4.03 eV, ε₁ is negative for one polarisation and positive for another, and that is the widest of several such stretches. But to count as hyperbolic it has to be larger in size than ε₂ in both, and no such range is 0.05 eV wide. Within that stretch it comes nearest at 3.05 eV, where ε is 0.72 + 10i along a, −4.2 + 15i along b and 3.6 + 13i along c."]}, "run_times": {"this_property": ["r²SCAN single point with independent-particle optics (12 atoms, 240 k-points, 60-point k-mesh for the optics, 191 bands, k·p interpolation between the k-points): 2.3 min on 4 vCPUs (AMD EPYC)."]}}